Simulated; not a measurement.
{"material": "Y₂C on Ge(110)", "family": "metallic compounds on silicon and germanium", "design": {"semiconductor": "Ge", "face": "(110)", "contact": "Y2C"}, "name": "Y₂C on Ge(110)", "semiconductor": "Ge", "semiconductor_face": "(110)", "contact": "Y2C", "contact_structure": "relaxed from COD 1531888", "contact_space_group": "R-3m", "spin": "none, so any magnetic order is left out", "terminating_element": null, "segregated_element": null, "method": "Periodic cells of alternating semiconductor and contact, each with two interfaces and its own orientation of the contact, which takes the strain. The learned potential PET-MAD chose each cell's endings and arrangement. Our DFT code then relaxed all but the semiconductor's middle in r²SCAN (PAW, 480 eV). A barrier joins r²SCAN's Fermi level to the bulk's HSE06 band edges through the electrostatic potential in that middle, with spin–orbit coupling in the valence edge. It and the interface energy are means of the cell's two interfaces. The interface energy is against the bulk semiconductor and the strained contact, whose strain energy is the learned potential's, at the chemical potentials given, which are in the middle of any range that is left free, and against the pure element for any added atoms. That with no reservoir has each cell at the potentials that favour it least, of those that the two crystals allow. A relaxation has settled once its forces are under 0.12 eV/Å and the next step promises under 0.03 eV, or once they are under 0.35 eV/Å and two steps have gained under 0.03 eV.", "check_against_measurements": {"summary": "This method failed its comparison with measurements on such contacts. Against published barriers of 12 compound contacts on Si and Ge, half of them sputtered nitrides and most with one reading, it was 0.30 eV off (root mean square). The difference between two contacts was 0.36 eV off, which is worse than the 0.26 eV of predicting none, and had the right sign in only 7 of 18 pairs that differ by 0.2 eV or more. Three of the nitrides, including the worst miss, had an amorphous layer at the interface, which the calculation lacks, but it fails without them too. SiGe and interface energies are unchecked. So these values are this method's, and aren't known to be a real contact's.", "properties": {}}, "known_limit": "In the comparison with measurements, six of the seven contacts on Ge whose electron barriers were calculated under 0.35 eV measure 0.49 to 0.60 eV. So a low calculated electron barrier on Ge, or a high one for holes, is probably not a real contact's.", "notes": ["every interface is clean and at 0 K; the search lets the outer 3 to 4 Å of each crystal mix, which for a reactive metal can take up most or all of the contact, as that may be only 11 Å thick", "the search is short and can miss the lowest arrangement, and the barriers have no image lowering or band bending", "the k-mesh is shifted to leave out the zone's centre, so states at a band's very edge aren't sampled; a negative barrier means that the Fermi level lies in the band, and its size is rough", "VASP supplied the band edges' small steps from the k-mesh to the true extrema, and the spin–orbit shift"], "caution": "Some of these results are doubtful; see the notes after them.", "electron_barrier_eV": 0.54, "hole_barrier_eV": 0.12, "hse06_band_gap_eV": 0.65, "interface_energy_J_per_m2": -0.86, "interface_energy_with_no_reservoir_J_per_m2": -0.51, "values_are": "means over the cells", "cells_without_a_result": 0, "barrier_standard_error_eV": 0.1, "barrier_standard_error_is": "from the 0.14 eV by which such a contact's cells usually scatter", "chemical_potentials_against_the_elements_eV": {"Ge": 0.0, "Y": -0.35, "C": -0.71}, "cells": [{"contact_face": "(01-12)", "contact_strains_percent": [3.9, -6.4], "area_angstrom2": 91.1, "formula": "C15Ge108Y42", "electron_barrier_eV": 0.56, "hole_barrier_eV": 0.09, "interface_energy_J_per_m2": -1.04, "depth_of_the_deepest_atom_whose_bonding_differs_from_the_bulks_angstrom": 4.0, "k_mesh": [4, 2, 1], "largest_force_eV_per_angstrom": 0.077, "relaxation_settled": true, "thickest_mixed_layer_angstrom": 5.8, "contact_atoms": 57, "contact_atoms_over_3.6_angstrom_from_the_semiconductors": 21, "structure_from_the_learned_potential": {"lattice_angstrom": [[4.013, 5.676, 0.0], [-12.04, 5.676, 0.0], [3.027, -0.643, 41.282]], "species": ["Y", "Y", "Y", "Y", "Y", "Y", "Y", "Y", "C", "C", "C", "C", "Y", "Y", "Y", "Ge", "Y", "Ge", "Ge", "Ge", "Y", "Y", "Y", "Ge", "Ge", "Ge", "Y", "Y", "Ge", "Y", "Ge", "Ge", "Ge", "Ge", "Ge", "Ge", "Ge", "Ge", "Ge", "Ge", "Ge", "Ge", "Ge", "Ge", "Ge", "Ge", "Ge", "Ge", "Ge", "Ge", "Ge", "Ge", "Ge", "Ge", "Ge", "Ge", "Ge", "Ge", "Ge", "Ge", "Ge", "Ge", "Ge", "Ge", "Ge", "Ge", "Ge", "Ge", "Ge", "Ge", "Ge", "Ge", "Ge", "Ge", "Ge", "Ge", "Ge", "Ge", "Ge", "Ge", "Ge", "Ge", "Ge", "Ge", "Ge", "Ge", "Ge", "Ge", "Ge", "Ge", "Ge", "Ge", "Ge", "Ge", "Ge", "Ge", "Ge", "Ge", "Ge", "Ge", "Ge", "Ge", "Ge", "Ge", "Ge", "Ge", "Ge", "Ge", "Ge", "Ge", "Ge", "Ge", "Ge", "Ge", "Ge", "Ge", "Ge", "Ge", "Y", "Ge", "Ge", "Y", "Ge", "Y", "Ge", "Ge", "Y", "Ge", "Ge", "Ge", "Ge", "Ge", "Y", "Y", "Y", "Y", "C", "Y", "Y", "Y", "Y", "C", "C", "Ge", "Ge", "Y", "Y", "Y", "C", "C", "C", "C", "Y", "Y", "Y", "Y", "Y", "Y", "Y", "Y", "Y", "C", "C", "C", "C"], "cartesian_positions_angstrom": [[-9.128, 7.659, -17.59], [-11.099, 4.788, -17.508], [-1.421, 7.094, -17.718], [-3.364, 4.294, -17.664], [-2.444, 1.362, -16.226], [-0.317, 4.302, -16.061], [-6.197, 7.676, -15.699], [-8.229, 4.892, -15.702], [-0.701, 6.633, -15.52], [-8.624, 7.296, -15.385], [-2.613, 3.764, -15.514], [-10.518, 4.362, -15.165], [-4.903, 3.2, -14.776], [-8.871, 9.614, -14.596], [-10.943, 6.745, -14.549], [-1.794, 2.796, -13.919], [-2.599, 5.861, -14.235], [-8.185, 7.025, -13.433], [-3.712, 8.531, -13.44], [0.503, 3.62, -13.273], [-6.146, 9.785, -12.539], [-6.18, 5.388, -12.185], [0.729, 6.318, -12.613], [-0.479, -0.009, -12.11], [-3.618, 3.765, -12.098], [-1.677, 7.931, -12.093], [-9.537, 8.579, -11.066], [-1.07, 2.878, -10.853], [-6.88, 7.65, -10.369], [-4.029, 8.173, -10.353], [-8.504, 5.52, -10.236], [-3.879, 5.29, -10.142], [-1.611, 6.496, -10.041], [-11.187, 6.092, -9.988], [0.641, 5.507, -9.864], [-1.994, 2.614, -8.13], [2.041, 2.765, -8.129], [-7.988, 10.106, -8.131], [-8.102, 4.3, -8.045], [-6.144, 8.48, -8.057], [-1.971, 8.407, -8.108], [-3.938, 4.123, -7.984], [0.042, 4.159, -7.912], [-6.02, 7.095, -6.02], [-2.007, 7.095, -6.02], [-10.033, 7.095, -6.02], [-2.007, 1.419, -6.02], [-8.027, 5.676, -6.02], [-4.013, 5.676, -6.02], [0.0, 0.0, -6.02], [0.0, 5.676, -6.02], [-8.027, 4.257, -4.013], [-4.013, 4.257, -4.013], [-8.027, 9.932, -4.013], [0.0, 4.257, -4.013], [-6.02, 8.514, -4.013], [-6.02, 2.838, -4.013], [2.007, 2.838, -4.013], [-2.007, 2.838, -4.013], [-6.02, 7.095, -2.007], [-2.007, 7.095, -2.007], [-10.033, 7.095, -2.007], [-2.007, 1.419, -2.007], [-8.027, 5.676, -2.007], [-4.013, 5.676, -2.007], [0.0, 0.0, -2.007], [0.0, 5.676, -2.007], [-8.027, 4.257, 0.0], [-4.013, 4.257, 0.0], [-8.027, 9.932, 0.0], [0.0, 4.257, 0.0], [-6.02, 8.514, 0.0], [-6.02, 2.838, 0.0], [2.007, 2.838, 0.0], [-2.007, 2.838, 0.0], [-6.02, 7.095, 2.007], [-2.007, 7.095, 2.007], [-10.033, 7.095, 2.007], [-2.007, 1.419, 2.007], [-8.027, 5.676, 2.007], [-4.013, 5.676, 2.007], [0.0, 0.0, 2.007], [0.0, 5.676, 2.007], [-8.027, 4.257, 4.013], [-4.013, 4.257, 4.013], [-8.027, 9.932, 4.013], [0.0, 4.257, 4.013], [-6.02, 8.514, 4.013], [-6.02, 2.838, 4.013], [2.007, 2.838, 4.013], [-2.007, 2.838, 4.013], [-6.02, 7.095, 6.02], [-2.007, 7.095, 6.02], [-10.033, 7.095, 6.02], [-2.007, 1.419, 6.02], [-8.027, 5.676, 6.02], [-4.013, 5.676, 6.02], [0.0, 0.0, 6.02], [0.0, 5.676, 6.02], [0.014, 4.232, 7.945], [-2.009, 2.87, 7.963], [-4.025, 4.29, 8.085], [-10.024, 8.506, 7.995], [-2.03, 8.525, 8.104], [-7.988, 9.894, 8.001], [-8.052, 4.277, 8.119], [-5.999, 8.44, 8.104], [-0.038, 5.551, 9.943], [-2.05, 1.365, 9.868], [-1.913, 7.116, 10.166], [-9.955, 7.21, 10.065], [-3.985, 5.628, 10.21], [-6.096, 7.045, 10.208], [3.935, 5.576, 10.032], [-8.127, 5.586, 10.246], [-9.096, 9.151, 11.525], [-1.478, 2.989, 11.628], [-6.612, 8.594, 12.159], [-3.771, 7.084, 12.852], [-3.58, 4.162, 12.363], [-1.018, 7.77, 12.532], [0.44, 5.075, 12.656], [-8.777, 4.673, 12.61], [0.517, 0.939, 12.667], [-2.185, 1.991, 13.859], [-9.814, 8.648, 13.953], [-6.018, 4.195, 14.331], [-6.351, 7.081, 14.18], [-3.013, 7.019, 15.948], [-4.594, 8.745, 15.143], [2.604, 5.41, 14.68], [-0.128, 3.203, 14.854], [-2.671, 4.303, 15.737], [-8.964, 6.369, 15.641], [-7.299, 9.47, 15.604], [-0.27, 7.151, 15.771], [-4.905, 3.951, 16.603], [-5.423, 6.309, 17.246], [-0.477, 1.134, 17.08], [-7.278, 3.649, 17.666], [1.595, 3.904, 17.106], [-10.559, 5.436, 17.215], [-8.452, 8.157, 17.255], [-1.14, 3.765, 18.442], [0.847, 6.491, 18.41], [-4.136, 3.564, 18.939], [-9.618, 6.816, 18.856], [-7.582, 9.677, 18.846], [-4.429, 5.881, 19.782], [2.472, 5.414, 18.924], [-6.395, 2.999, 19.874], [0.441, 2.606, 18.888], [-2.177, 6.418, 18.983], [-4.588, 8.101, 20.694], [-1.089, 1.606, 20.476], [-6.588, 5.282, 20.679], [0.945, 4.408, 20.505], [-7.799, 10.263, 22.262], [-5.562, 2.376, 22.213], [-9.782, 7.428, 22.336], [-3.56, 5.21, 22.204], [-3.778, 7.507, 22.991], [-12.134, 6.982, 22.748], [-5.806, 4.68, 22.959], [-10.103, 9.798, 22.79]]}, "structure_relaxed_in_r2scan": {"lattice_angstrom": [[4.013, 5.676, 0.0], [-12.04, 5.676, 0.0], [2.903, -0.674, 41.288]], "species": ["Y", "Y", "Y", "Y", "Y", "Y", "Y", "Y", "C", "C", "C", "C", "Y", "Y", "Y", "Ge", "Y", "Ge", "Ge", "Ge", "Y", "Y", "Y", "Ge", "Ge", "Ge", "Y", "Y", "Ge", "Y", "Ge", "Ge", "Ge", "Ge", "Ge", "Ge", "Ge", "Ge", "Ge", "Ge", "Ge", "Ge", "Ge", "Ge", "Ge", "Ge", "Ge", "Ge", "Ge", "Ge", "Ge", "Ge", "Ge", "Ge", "Ge", "Ge", "Ge", "Ge", "Ge", "Ge", "Ge", "Ge", "Ge", "Ge", "Ge", "Ge", "Ge", "Ge", "Ge", "Ge", "Ge", "Ge", "Ge", "Ge", "Ge", "Ge", "Ge", "Ge", "Ge", "Ge", "Ge", "Ge", "Ge", "Ge", "Ge", "Ge", "Ge", "Ge", "Ge", "Ge", "Ge", "Ge", "Ge", "Ge", "Ge", "Ge", "Ge", "Ge", "Ge", "Ge", "Ge", "Ge", "Ge", "Ge", "Ge", "Ge", "Ge", "Ge", "Ge", "Ge", "Ge", "Ge", "Ge", "Ge", "Ge", "Ge", "Ge", "Ge", "Y", "Ge", "Ge", "Y", "Ge", "Y", "Ge", "Ge", "Y", "Ge", "Ge", "Ge", "Ge", "Ge", "Y", "Y", "Y", "Y", "C", "Y", "Y", "Y", "Y", "C", "C", "Ge", "Ge", "Y", "Y", "Y", "C", "C", "C", "C", "Y", "Y", "Y", "Y", "Y", "Y", "Y", "Y", "Y", "C", "C", "C", "C"], "cartesian_positions_angstrom": [[-9.156, 7.7, -17.557], [-11.125, 4.836, -17.457], [-1.46, 7.019, -17.812], [-3.395, 4.214, -17.764], [-2.472, 1.311, -16.301], [-0.362, 4.257, -16.127], [-6.224, 7.746, -15.663], [-8.279, 4.962, -15.609], [-0.714, 6.608, -15.607], [-8.664, 7.349, -15.356], [-2.642, 3.721, -15.595], [-10.578, 4.424, -15.101], [-4.964, 3.187, -14.858], [-8.942, 9.653, -14.55], [-11.013, 6.797, -14.478], [-1.795, 2.732, -14.011], [-2.633, 5.859, -14.32], [-8.192, 7.118, -13.405], [-3.739, 8.526, -13.445], [0.366, 3.695, -13.273], [-6.224, 9.731, -12.554], [-6.27, 5.393, -12.165], [0.732, 6.362, -12.625], [-0.532, -0.004, -12.095], [-3.699, 3.806, -12.139], [-1.72, 7.924, -12.12], [-9.656, 8.652, -10.982], [-1.182, 2.928, -10.851], [-6.986, 7.698, -10.342], [-4.111, 8.175, -10.374], [-8.58, 5.549, -10.23], [-3.918, 5.298, -10.149], [-1.689, 6.571, -9.975], [-11.219, 6.114, -9.988], [0.587, 5.645, -9.826], [-1.999, 2.618, -8.119], [2.066, 2.778, -8.113], [-7.992, 10.146, -8.131], [-8.13, 4.298, -8.058], [-6.172, 8.5, -8.035], [-2.002, 8.424, -8.096], [-3.942, 4.12, -7.991], [0.056, 4.171, -7.932], [-6.02, 7.095, -6.02], [-2.007, 7.095, -6.02], [-10.033, 7.095, -6.02], [-2.007, 1.419, -6.02], [-8.027, 5.676, -6.02], [-4.013, 5.676, -6.02], [0.0, 0.0, -6.02], [0.0, 5.676, -6.02], [-8.027, 4.257, -4.013], [-4.013, 4.257, -4.013], [-8.027, 9.932, -4.013], [0.0, 4.257, -4.013], [-6.02, 8.514, -4.013], [-6.02, 2.838, -4.013], [2.007, 2.838, -4.013], [-2.007, 2.838, -4.013], [-6.02, 7.095, -2.007], [-2.007, 7.095, -2.007], [-10.033, 7.095, -2.007], [-2.007, 1.419, -2.007], [-8.027, 5.676, -2.007], [-4.013, 5.676, -2.007], [0.0, 0.0, -2.007], [0.0, 5.676, -2.007], [-8.027, 4.257, 0.0], [-4.013, 4.257, 0.0], [-8.027, 9.932, 0.0], [0.0, 4.257, 0.0], [-6.02, 8.514, 0.0], [-6.02, 2.838, 0.0], [2.007, 2.838, 0.0], [-2.007, 2.838, 0.0], [-6.02, 7.095, 2.007], [-2.007, 7.095, 2.007], [-10.033, 7.095, 2.007], [-2.007, 1.419, 2.007], [-8.027, 5.676, 2.007], [-4.013, 5.676, 2.007], [0.0, 0.0, 2.007], [0.0, 5.676, 2.007], [-8.027, 4.257, 4.013], [-4.013, 4.257, 4.013], [-8.027, 9.932, 4.013], [0.0, 4.257, 4.013], [-6.02, 8.514, 4.013], [-6.02, 2.838, 4.013], [2.007, 2.838, 4.013], [-2.007, 2.838, 4.013], [-6.02, 7.095, 6.02], [-2.007, 7.095, 6.02], [-10.033, 7.095, 6.02], [-2.007, 1.419, 6.02], [-8.027, 5.676, 6.02], [-4.013, 5.676, 6.02], [0.0, 0.0, 6.02], [0.0, 5.676, 6.02], [0.023, 4.222, 7.924], [-1.999, 2.851, 7.978], [-4.019, 4.267, 8.055], [-10.014, 8.511, 7.993], [-2.031, 8.53, 8.083], [-7.991, 9.91, 7.998], [-8.052, 4.269, 8.106], [-6.008, 8.446, 8.088], [-0.048, 5.558, 9.895], [-2.028, 1.387, 9.918], [-1.912, 7.107, 10.125], [-9.929, 7.226, 10.048], [-3.983, 5.613, 10.165], [-6.103, 7.037, 10.174], [3.967, 5.589, 10.03], [-8.133, 5.581, 10.227], [-9.07, 9.151, 11.54], [-1.449, 3.062, 11.661], [-6.597, 8.612, 12.114], [-3.812, 7.138, 12.728], [-3.612, 4.169, 12.334], [-1.014, 7.776, 12.483], [0.642, 5.143, 12.522], [-8.75, 4.65, 12.578], [0.586, 0.994, 12.588], [-2.093, 1.995, 13.897], [-9.819, 8.655, 14.012], [-6.07, 4.194, 14.364], [-6.306, 7.057, 14.142], [-2.985, 6.902, 16.154], [-4.558, 8.532, 15.252], [2.748, 5.394, 14.617], [-0.121, 3.39, 14.794], [-2.712, 4.272, 15.712], [-8.847, 6.383, 15.658], [-7.194, 9.472, 15.585], [-0.289, 7.111, 15.725], [-4.924, 3.862, 16.558], [-5.469, 6.293, 17.314], [-0.43, 1.2, 16.975], [-7.326, 3.621, 17.69], [1.665, 3.942, 17.057], [-10.503, 5.519, 17.155], [-8.366, 8.232, 17.243], [-1.116, 3.797, 18.366], [0.869, 6.501, 18.316], [-4.185, 3.55, 18.948], [-9.567, 6.901, 18.813], [-7.524, 9.793, 18.801], [-4.479, 5.836, 19.833], [2.488, 5.481, 18.884], [-6.431, 2.975, 19.934], [0.464, 2.656, 18.852], [-2.19, 6.382, 19.12], [-4.632, 8.059, 20.748], [-1.126, 1.677, 20.433], [-6.644, 5.24, 20.71], [0.89, 4.498, 20.462], [-7.959, 10.177, 22.131], [-5.671, 2.402, 22.311], [-9.947, 7.337, 22.202], [-3.677, 5.2, 22.351], [-3.938, 7.535, 23.049], [-12.281, 6.891, 22.665], [-5.986, 4.709, 23.02], [-10.241, 9.701, 22.706]]}}, {"contact_face": "(01-12)", "contact_strains_percent": [2.1, -4.8], "area_angstrom2": 113.9, "formula": "C20Ge121Y53", "electron_barrier_eV": 0.51, "hole_barrier_eV": 0.14, "interface_energy_J_per_m2": -0.68, "depth_of_the_deepest_atom_whose_bonding_differs_from_the_bulks_angstrom": 3.9, "k_mesh": [4, 2, 1], "largest_force_eV_per_angstrom": 0.2, "relaxation_settled": true, "thickest_mixed_layer_angstrom": 5.4, "contact_atoms": 73, "contact_atoms_over_3.6_angstrom_from_the_semiconductors": 36, "structure_from_the_learned_potential": {"lattice_angstrom": [[-8.027, 5.676, 0.0], [-4.013, -11.351, 0.0], [2.296, -0.417, 38.962]], "species": ["Y", "Y", "Y", "Y", "Y", "Y", "Y", "Y", "Y", "C", "Y", "C", "C", "C", "C", "Y", "Y", "Y", "Y", "Y", "Ge", "Ge", "Y", "Y", "Y", "Ge", "Y", "Ge", "Ge", "Ge", "Ge", "Y", "Ge", "Y", "Ge", "Ge", "Ge", "Ge", "Ge", "Ge", "Y", "Ge", "Ge", "Ge", "Ge", "Ge", "Ge", "Ge", "Ge", "Ge", "Ge", "Ge", "Ge", "Ge", "Ge", "Ge", "Ge", "Ge", "Ge", "Ge", "Ge", "Ge", "Ge", "Ge", "Ge", "Ge", "Ge", "Ge", "Ge", "Ge", "Ge", "Ge", "Ge", "Ge", "Ge", "Ge", "Ge", "Ge", "Ge", "Ge", "Ge", "Ge", "Ge", "Ge", "Ge", "Ge", "Ge", "Ge", "Ge", "Ge", "Ge", "Ge", "Ge", "Ge", "Ge", "Ge", "Ge", "Ge", "Ge", "Ge", "Ge", "Ge", "Ge", "Ge", "Ge", "Ge", "Ge", "Ge", "Ge", "Ge", "Ge", "Ge", "Ge", "Ge", "Ge", "Ge", "Ge", "Ge", "Ge", "Ge", "Ge", "Ge", "Ge", "Ge", "Ge", "Ge", "Ge", "Ge", "Ge", "Ge", "Ge", "Ge", "Y", "Ge", "Y", "Ge", "Ge", "Y", "Ge", "Ge", "Ge", "Ge", "Ge", "Ge", "Ge", "Ge", "Ge", "Y", "Y", "Y", "Y", "Y", "Ge", "Y", "Ge", "Y", "Y", "Ge", "C", "C", "Ge", "C", "C", "C", "Y", "Y", "Y", "Y", "Y", "Y", "Y", "Y", "Y", "Y", "C", "C", "C", "C", "C", "Y", "Y", "Y", "Y", "Y", "Y", "Y", "Y", "Y", "Y", "C", "C", "C", "C", "C"], "cartesian_positions_angstrom": [[-6.321, 4.016, -17.549], [-5.122, 0.564, -17.319], [-10.842, -3.851, -17.166], [-4.352, -2.767, -17.228], [-3.565, -6.138, -17.145], [-7.849, -5.034, -15.956], [-6.986, -8.451, -16.054], [-8.611, -1.645, -15.983], [-1.34, -3.809, -16.044], [-7.916, 3.895, -15.75], [-2.089, -0.484, -16.008], [-9.6, -3.691, -14.986], [-4.008, 1.008, -15.143], [-2.345, -5.939, -14.968], [-3.224, -2.459, -15.068], [-6.131, 2.311, -14.753], [-10.937, -5.738, -14.385], [-5.017, -0.99, -14.195], [-3.389, -8.017, -13.966], [-4.144, -4.49, -14.102], [-6.053, -6.695, -13.727], [-8.485, -6.94, -13.553], [-8.773, -0.24, -12.985], [-8.422, -4.014, -12.648], [-1.779, -2.12, -12.937], [-4.462, -10.857, -12.148], [-3.223, 1.68, -12.681], [-6.149, 1.249, -12.282], [-6.512, -1.878, -11.752], [-10.368, -2.061, -11.285], [-4.087, -1.296, -11.364], [-6.086, 4.092, -10.84], [-3.79, -3.915, -11.3], [-5.29, -6.672, -10.795], [-8.189, 1.925, -11.088], [-6.264, -3.974, -10.366], [-9.826, -4.296, -9.956], [-4.212, -10.754, -9.664], [-8.82, -0.361, -10.03], [-7.446, -8.61, -9.846], [-5.808, 0.351, -9.654], [-8.405, -6.674, -8.359], [-2.777, -4.855, -9.299], [-5.567, -9.005, -8.362], [-4.016, -1.324, -8.145], [-5.963, -2.887, -8.11], [-8.145, 4.264, -8.092], [-2.146, -2.849, -7.989], [-3.879, -6.978, -8.111], [-9.951, -2.837, -7.979], [-7.954, -1.453, -7.965], [-6.081, 2.86, -8.066], [-6.02, -4.257, -6.02], [-6.02, 1.419, -6.02], [-2.007, -4.257, -6.02], [-2.007, 1.419, -6.02], [-10.033, -4.257, -6.02], [-4.013, 0.0, -6.02], [-8.027, -5.676, -6.02], [0.0, 0.0, -6.02], [-4.013, -5.676, -6.02], [-8.027, 0.0, -6.02], [-4.013, -1.419, -4.013], [-8.027, -7.095, -4.013], [-8.027, 4.257, -4.013], [-4.013, -7.095, -4.013], [-8.027, -1.419, -4.013], [-6.02, -8.514, -4.013], [-6.02, -2.838, -4.013], [-10.033, -2.838, -4.013], [-2.007, -2.838, -4.013], [-6.02, 2.838, -4.013], [-2.007, 1.419, -2.007], [-6.02, -4.257, -2.007], [-10.033, -4.257, -2.007], [-2.007, -4.257, -2.007], [-6.02, 1.419, -2.007], [-4.013, -5.676, -2.007], [-4.013, 0.0, -2.007], [-8.027, 0.0, -2.007], [0.0, 0.0, -2.007], [-8.027, -5.676, -2.007], [-4.013, -7.095, 0.0], [-4.013, -1.419, 0.0], [-8.027, -1.419, 0.0], [-8.027, 4.257, 0.0], [-8.027, -7.095, 0.0], [-2.007, -2.838, 0.0], [-6.02, -8.514, 0.0], [-6.02, 2.838, 0.0], [-10.033, -2.838, 0.0], [-6.02, -2.838, 0.0], [-2.007, -4.257, 2.007], [-2.007, 1.419, 2.007], [-6.02, 1.419, 2.007], [-10.033, -4.257, 2.007], [-6.02, -4.257, 2.007], [0.0, 0.0, 2.007], [-4.013, -5.676, 2.007], [-8.027, -5.676, 2.007], [-8.027, 0.0, 2.007], [-4.013, 0.0, 2.007], [-8.027, 4.257, 4.013], [-4.013, -7.095, 4.013], [-8.027, -7.095, 4.013], [-8.027, -1.419, 4.013], [-4.013, -1.419, 4.013], [-10.033, -2.838, 4.013], [-2.007, -2.838, 4.013], [-6.02, -2.838, 4.013], [-6.02, 2.838, 4.013], [-6.02, -8.514, 4.013], [-10.033, -4.257, 6.02], [-2.007, -4.257, 6.02], [-6.02, -4.257, 6.02], [-6.02, 1.419, 6.02], [-2.007, 1.419, 6.02], [-8.027, 0.0, 6.02], [0.0, 0.0, 6.02], [-4.013, 0.0, 6.02], [-8.027, -5.676, 6.02], [-4.013, -5.676, 6.02], [-4.585, -6.622, 8.357], [-8.169, -7.273, 8.121], [-7.615, -1.211, 8.01], [-5.757, -2.796, 8.135], [-3.815, -1.369, 8.05], [-9.143, -3.064, 8.099], [-6.116, -8.658, 8.108], [-8.079, 4.044, 8.094], [-6.092, 2.637, 8.124], [-2.026, -3.052, 8.178], [-7.28, -4.929, 9.396], [-2.569, -7.352, 9.596], [-3.382, -10.06, 8.891], [-4.187, -0.09, 10.203], [-8.014, -0.066, 10.268], [-10.879, 1.06, 10.568], [-9.828, -5.605, 11.08], [-6.045, 1.615, 10.417], [-9.106, -5.918, 13.401], [-8.201, 4.699, 10.594], [-6.955, -2.428, 10.862], [-5.903, -10.133, 10.282], [-4.577, -2.34, 11.554], [-12.25, -2.707, 11.237], [-5.412, -6.171, 11.1], [-2.375, -0.787, 12.563], [-7.756, -7.982, 11.551], [-9.363, -2.636, 12.481], [-7.284, 3.092, 13.083], [-6.58, -0.545, 13.193], [-6.321, -9.212, 13.838], [-11.787, -4.703, 13.471], [-9.441, 0.633, 12.987], [-6.39, -4.231, 13.296], [-4.218, -6.829, 13.696], [-4.753, 1.696, 14.095], [-7.703, -2.408, 14.439], [-8.808, 4.553, 14.418], [-4.305, -2.211, 14.15], [-8.115, 1.073, 14.416], [-5.876, -5.803, 14.882], [-10.87, -2.896, 14.784], [-9.834, 2.551, 15.316], [-2.787, 0.024, 15.657], [-8.876, -4.079, 15.612], [-9.229, -0.904, 15.472], [-7.535, -7.258, 15.482], [-6.843, 1.395, 16.402], [-11.641, -6.507, 16.514], [-6.224, -2.075, 16.418], [-5.179, -5.246, 16.9], [-12.5, -2.992, 16.598], [-6.263, -7.304, 17.795], [-7.07, -3.906, 17.784], [-5.374, -10.774, 17.612], [-7.828, -0.557, 17.59], [-8.572, 2.862, 17.547], [-8.045, -5.911, 18.665], [-8.808, -2.52, 18.723], [-7.191, -9.383, 18.554], [-9.545, 0.848, 18.573], [-2.289, -1.477, 18.622], [-7.308, 3.116, 19.703], [-12.147, -4.784, 19.73], [-6.527, -0.264, 19.718], [-5.023, -7.084, 19.861], [-5.777, -3.644, 19.854], [-6.794, -5.676, 20.873], [-7.53, -2.246, 20.837], [-6.004, -9.123, 20.77], [-8.3, 1.116, 20.733], [-13.046, -6.847, 20.723]]}, "structure_relaxed_in_r2scan": {"lattice_angstrom": [[-8.027, 5.676, 0.0], [-4.013, -11.351, 0.0], [2.137, -0.343, 38.883]], "species": ["Y", "Y", "Y", "Y", "Y", "Y", "Y", "Y", "Y", "C", "Y", "C", "C", "C", "C", "Y", "Y", "Y", "Y", "Y", "Ge", "Ge", "Y", "Y", "Y", "Ge", "Y", "Ge", "Ge", "Ge", "Ge", "Y", "Ge", "Y", "Ge", "Ge", "Ge", "Ge", "Ge", "Ge", "Y", "Ge", "Ge", "Ge", "Ge", "Ge", "Ge", "Ge", "Ge", "Ge", "Ge", "Ge", "Ge", "Ge", "Ge", "Ge", "Ge", "Ge", "Ge", "Ge", "Ge", "Ge", "Ge", "Ge", "Ge", "Ge", "Ge", "Ge", "Ge", "Ge", "Ge", "Ge", "Ge", "Ge", "Ge", "Ge", "Ge", "Ge", "Ge", "Ge", "Ge", "Ge", "Ge", "Ge", "Ge", "Ge", "Ge", "Ge", "Ge", "Ge", "Ge", "Ge", "Ge", "Ge", "Ge", "Ge", "Ge", "Ge", "Ge", "Ge", "Ge", "Ge", "Ge", "Ge", "Ge", "Ge", "Ge", "Ge", "Ge", "Ge", "Ge", "Ge", "Ge", "Ge", "Ge", "Ge", "Ge", "Ge", "Ge", "Ge", "Ge", "Ge", "Ge", "Ge", "Ge", "Ge", "Ge", "Ge", "Ge", "Ge", "Ge", "Ge", "Y", "Ge", "Y", "Ge", "Ge", "Y", "Ge", "Ge", "Ge", "Ge", "Ge", "Ge", "Ge", "Ge", "Ge", "Y", "Y", "Y", "Y", "Y", "Ge", "Y", "Ge", "Y", "Y", "Ge", "C", "C", "Ge", "C", "C", "C", "Y", "Y", "Y", "Y", "Y", "Y", "Y", "Y", "Y", "Y", "C", "C", "C", "C", "C", "Y", "Y", "Y", "Y", "Y", "Y", "Y", "Y", "Y", "Y", "C", "C", "C", "C", "C"], "cartesian_positions_angstrom": [[-6.239, 3.941, -17.431], [-5.056, 0.58, -17.296], [-10.766, -3.931, -17.176], [-4.233, -2.784, -17.211], [-3.478, -6.183, -17.128], [-7.822, -5.1, -15.889], [-6.964, -8.474, -16.009], [-8.574, -1.713, -15.912], [-1.269, -3.819, -15.963], [-7.879, 3.84, -15.666], [-1.984, -0.48, -15.965], [-9.603, -3.795, -14.991], [-4.036, 1.016, -15.129], [-2.331, -6.01, -14.935], [-3.155, -2.459, -14.998], [-6.146, 2.21, -14.49], [-10.894, -5.798, -14.314], [-4.993, -1.039, -14.24], [-3.407, -8.101, -13.972], [-4.08, -4.537, -14.081], [-6.022, -6.704, -13.726], [-8.432, -6.98, -13.5], [-8.778, -0.25, -12.974], [-8.427, -4.041, -12.599], [-1.807, -2.071, -12.861], [-4.432, -10.784, -12.134], [-3.144, 1.709, -12.655], [-5.894, 0.959, -12.083], [-6.547, -1.823, -11.772], [-10.37, -2.119, -11.31], [-4.16, -1.266, -11.326], [-6.039, 4.098, -10.749], [-3.802, -3.908, -11.281], [-5.165, -6.636, -10.812], [-7.974, 1.996, -11.322], [-6.262, -3.97, -10.373], [-9.788, -4.358, -9.9], [-4.213, -10.746, -9.646], [-8.785, -0.477, -10.088], [-7.375, -8.453, -9.862], [-5.973, 0.342, -9.344], [-8.448, -6.601, -8.338], [-2.672, -4.872, -9.362], [-5.568, -8.973, -8.358], [-4.02, -1.36, -8.145], [-5.982, -2.896, -8.117], [-8.186, 4.271, -8.079], [-2.154, -2.869, -8.006], [-3.841, -6.964, -8.114], [-9.978, -2.866, -7.97], [-7.993, -1.506, -7.94], [-6.124, 2.934, -8.022], [-6.02, -4.257, -6.02], [-6.02, 1.419, -6.02], [-2.007, -4.257, -6.02], [-2.007, 1.419, -6.02], [-10.033, -4.257, -6.02], [-4.013, 0.0, -6.02], [-8.027, -5.676, -6.02], [0.0, 0.0, -6.02], [-4.013, -5.676, -6.02], [-8.027, 0.0, -6.02], [-4.013, -1.419, -4.013], [-8.027, -7.095, -4.013], [-8.027, 4.257, -4.013], [-4.013, -7.095, -4.013], [-8.027, -1.419, -4.013], [-6.02, -8.514, -4.013], [-6.02, -2.838, -4.013], [-10.033, -2.838, -4.013], [-2.007, -2.838, -4.013], [-6.02, 2.838, -4.013], [-2.007, 1.419, -2.007], [-6.02, -4.257, -2.007], [-10.033, -4.257, -2.007], [-2.007, -4.257, -2.007], [-6.02, 1.419, -2.007], [-4.013, -5.676, -2.007], [-4.013, 0.0, -2.007], [-8.027, 0.0, -2.007], [0.0, 0.0, -2.007], [-8.027, -5.676, -2.007], [-4.013, -7.095, 0.0], [-4.013, -1.419, 0.0], [-8.027, -1.419, 0.0], [-8.027, 4.257, 0.0], [-8.027, -7.095, 0.0], [-2.007, -2.838, 0.0], [-6.02, -8.514, 0.0], [-6.02, 2.838, 0.0], [-10.033, -2.838, 0.0], [-6.02, -2.838, 0.0], [-2.007, -4.257, 2.007], [-2.007, 1.419, 2.007], [-6.02, 1.419, 2.007], [-10.033, -4.257, 2.007], [-6.02, -4.257, 2.007], [0.0, 0.0, 2.007], [-4.013, -5.676, 2.007], [-8.027, -5.676, 2.007], [-8.027, 0.0, 2.007], [-4.013, 0.0, 2.007], [-8.027, 4.257, 4.013], [-4.013, -7.095, 4.013], [-8.027, -7.095, 4.013], [-8.027, -1.419, 4.013], [-4.013, -1.419, 4.013], [-10.033, -2.838, 4.013], [-2.007, -2.838, 4.013], [-6.02, -2.838, 4.013], [-6.02, 2.838, 4.013], [-6.02, -8.514, 4.013], [-10.033, -4.257, 6.02], [-2.007, -4.257, 6.02], [-6.02, -4.257, 6.02], [-6.02, 1.419, 6.02], [-2.007, 1.419, 6.02], [-8.027, 0.0, 6.02], [0.0, 0.0, 6.02], [-4.013, 0.0, 6.02], [-8.027, -5.676, 6.02], [-4.013, -5.676, 6.02], [-4.586, -6.638, 8.371], [-8.173, -7.209, 8.131], [-7.623, -1.26, 8.006], [-5.772, -2.839, 8.074], [-3.828, -1.404, 8.012], [-9.206, -3.094, 8.11], [-6.181, -8.612, 8.084], [-8.07, 4.056, 8.093], [-6.073, 2.675, 8.09], [-2.013, -3.044, 8.185], [-7.339, -4.862, 9.467], [-2.563, -7.338, 9.591], [-3.558, -9.995, 8.78], [-4.219, -0.111, 10.117], [-7.993, -0.021, 10.199], [-10.786, 1.056, 10.585], [-9.887, -5.515, 11.025], [-6.039, 1.615, 10.365], [-9.076, -5.845, 13.326], [-8.114, 4.702, 10.569], [-6.866, -2.337, 10.856], [-5.992, -9.999, 10.285], [-4.516, -2.322, 11.548], [-12.216, -2.708, 11.217], [-5.385, -6.176, 11.024], [-2.338, -0.71, 12.487], [-7.878, -7.933, 11.51], [-9.294, -2.621, 12.493], [-7.243, 3.156, 13.114], [-6.542, -0.447, 13.182], [-6.318, -9.182, 13.699], [-11.764, -4.655, 13.476], [-9.478, 0.629, 13.056], [-6.315, -4.189, 13.304], [-4.152, -6.805, 13.665], [-4.772, 1.732, 14.148], [-7.655, -2.378, 14.419], [-8.81, 4.58, 14.368], [-4.299, -2.15, 14.134], [-8.066, 1.109, 14.406], [-5.827, -5.811, 14.823], [-10.801, -2.871, 14.779], [-9.853, 2.556, 15.271], [-2.777, 0.08, 15.567], [-8.829, -4.065, 15.585], [-9.212, -0.894, 15.458], [-7.501, -7.26, 15.377], [-6.851, 1.442, 16.42], [-11.663, -6.484, 16.489], [-6.22, -1.998, 16.406], [-5.183, -5.192, 16.847], [-12.458, -2.938, 16.556], [-6.268, -7.273, 17.723], [-7.093, -3.869, 17.735], [-5.412, -10.75, 17.528], [-7.819, -0.513, 17.589], [-8.594, 2.891, 17.523], [-8.05, -5.9, 18.602], [-8.824, -2.48, 18.664], [-7.195, -9.334, 18.486], [-9.552, 0.888, 18.536], [-2.322, -1.434, 18.552], [-7.356, 3.169, 19.699], [-12.19, -4.737, 19.693], [-6.568, -0.227, 19.727], [-5.059, -7.036, 19.806], [-5.834, -3.615, 19.839], [-6.841, -5.656, 20.825], [-7.588, -2.226, 20.805], [-6.006, -9.085, 20.667], [-8.364, 1.144, 20.712], [-13.134, -6.796, 20.674]]}}], "notes_on_the_results": {"notes": ["in all of its cells the two crystals have mixed, so the interface isn't abrupt: the barrier there is that of the mixed layer found, and not of the contact's own crystal and face, and the interface energy includes the heat of that reaction, as far as this thin cell and short search let it go", "the search could add or remove atoms at the chemical potentials given, as if from a reservoir, and the interface energy includes what that gained; had the two crystals been their only source, with pure elements left over, the same cells would give −0.51 J/m², or less if those elements reacted in turn", "in cells 1 and 2 the thin contact has sheared, changed its structure or lost its order, as most atoms in its middle have left its crystal's sites, and the interface energy includes what that gained"]}, "run_times": ["structure search with the learned potential PET-MAD, 5 runs (165 to 233 atoms): 412 to 994 s each on 16 vCPUs (AMD EPYC, Intel Xeon).", "r²SCAN relaxation in our DFT code (165 atoms): 444 s on 16 vCPUs (AMD EPYC).", "r²SCAN single point in our DFT code (165 atoms): 175 s on 60 vCPUs (AMD EPYC).", "r²SCAN relaxation in our DFT code (194 atoms): 463 s on 60 vCPUs (Intel Xeon).", "r²SCAN single point in our DFT code (194 atoms): 133 s on 60 vCPUs (AMD EPYC)."]}